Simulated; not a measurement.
{"formula": "Cu3Au12In", "space_group": "P4/mmm", "property": "Mössbauer parameters", "of": {"nucleus": "197Au"}, "method": {"name": "r²SCAN", "program": "dft", "known_error": "Those of linear gold(I) were 11 to 38% too small, and those of square-planar gold(III) up to 1.9 mm/s off, most of all where the measured one is near zero."}, "notes": ["Spin–orbit coupling is left out, which can move the gradients at and beside Au and In. In our tests it moved some heavy elements' by next to nothing, and Bi's in Bi₂Se₃ by over half."], "caution": "Some of these results are doubtful; see the notes after them.", "values": {"sites": {"Au1": {"isomer_shift_mm_per_s": null, "quadrupole_splitting_mm_per_s": -0.53, "Vzz_1e21_V_per_m2": -5.03, "asymmetry": 0, "Vzz_axis": "along c"}, "Au2": {"isomer_shift_mm_per_s": null, "quadrupole_splitting_mm_per_s": -1.07, "Vzz_1e21_V_per_m2": -10.1, "asymmetry": 0, "Vzz_axis": "along c"}, "Au3": {"isomer_shift_mm_per_s": null, "quadrupole_splitting_mm_per_s": -0.53, "Vzz_1e21_V_per_m2": -4.98, "asymmetry": 0, "Vzz_axis": "along c"}, "Au4": {"isomer_shift_mm_per_s": null, "quadrupole_splitting_mm_per_s": -0.65, "Vzz_1e21_V_per_m2": -6.06, "asymmetry": 0.17, "Vzz_axis": "at right angles to c"}, "Au5": {"isomer_shift_mm_per_s": null, "quadrupole_splitting_mm_per_s": -0.71, "Vzz_1e21_V_per_m2": -6.64, "asymmetry": 0.17, "Vzz_axis": "at right angles to c"}}}, "structure": {"cell": {"a": 4.067, "c": 16.155}, "sites": [["Cu", "1a", 0, 0, 0], ["Cu", "2g", 0, 0, 0.2422], ["Au", "1c", 0.5, 0.5, 0], ["Au", "1d", 0.5, 0.5, 0.5], ["Au", "2h", 0.5, 0.5, 0.2428], ["Au", "4i", 0, 0.5, 0.1212], ["Au", "4i", 0, 0.5, 0.3648], ["In", "1b", 0, 0, 0.5]], "relaxed_in": "r²SCAN", "starting_structure": "a calculated one from the Alexandria database"}, "ground_state": {"method": "r²SCAN", "program": "dft", "energy_above_hull_meV_per_atom": 20, "magnetic_order": "none"}, "notes_on_the_results": {"notes": ["The parameters are for atoms at rest. Velocities are for the γ ray of 77.3 keV. The splitting has the sign of eQVzz, for the ground level's tabulated quadrupole moment Q of +547 mb (Stone, IAEA, INDC(NDS)-0833, 2021). A site's number counts its element's sites in the structure's order.", "At Au1 the isomer shift comes out as +0.13 mm/s.", "At Au1, a coarser mesh of k-points changes the quadrupole splitting by 0.05 mm/s.", "At Au2 the isomer shift comes out as +0.67 mm/s.", "At Au3 the isomer shift comes out as +0.05 mm/s.", "At Au3, a coarser mesh of k-points changes the quadrupole splitting by 0.06 mm/s.", "At Au4 the isomer shift comes out as +0.17 mm/s.", "At Au5 the isomer shift comes out as +0.03 mm/s.", "At Au5, a coarser mesh of k-points changes the quadrupole splitting by 0.04 mm/s.", "By Löwdin's projections in the DFT code, Au2's d orbitals hold 9.72 electrons, and dxy + dx²−y² − (dxz + dyz)/2 − dz² is −0.05, with z along the axis of Vzz; Au4's d orbitals hold 9.76 electrons, and dxy + dx²−y² − (dxz + dyz)/2 − dz² is +0.02, with z along the axis of Vzz; Au5's d orbitals hold 9.74 electrons, and dxy + dx²−y² − (dxz + dyz)/2 − dz² is −0.01, with z along the axis of Vzz. These counts move charge from anions to cations, so they compare only between sites with like neighbours, and to about 0.03 electron. A positive imbalance makes Vzz more positive, but uneven p orbitals, which aren't counted, often outweigh it.", "The isomer shift is against a source in Pt, from the density at the nucleus by a straight line that is fitted to the measured shifts of 12 sites. It misses those by nearly a fifth of their range, so the shift isn't given as a value."]}, "run_times": {"this_property": ["r²SCAN single point with electric field gradients (16 atoms, 726 k-points): 90 s on 4 vCPUs (Intel Xeon).", "r²SCAN single point with electric field gradients on a coarser k-mesh as a check (16 atoms, 324 k-points): 65 s on 4 vCPUs (Intel Xeon).", "r²SCAN single point (16 atoms, 768 k-points): 25 s on 16 vCPUs (AMD EPYC).", "Together these used 17 vCPU-minutes."]}}